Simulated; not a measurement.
{"formula": "CePtBi", "space_group": "F-43m", "property": "Bader charges", "method": {"name": "r²SCAN+rVV10, with Bader's analysis of the density", "program": "our DFT code", "known_error": "In our tests on over 100 crystals, our DFT code's and VASP's mean charges of an element differed by 0.01 e in the median, and by about 0.3 e at most, in perchlorates, where our DFT code's match a calculation with all the electrons."}, "notes": ["A Bader charge is not an oxidation state: in a salt it's usually smaller, and in an alloy it also counts how the atoms share the space.", "Our own script averages the atoms' charges, and gives any maximum of the density on a bond between two like atoms of a non-metal or metalloid to those atoms.", "The values leave out spin–orbit coupling.", "The remaining notes are on the crystal's structure and ground state.", "r²SCAN leaves the 4f electron of trivalent Ce at the Fermi level, which can make an insulator a metal. A partly filled 4f shell has several states in r²SCAN, and a calculation can end in one that is up to 0.1 eV per atom above the lowest.", "The ground state's two gaps alone don't show whether spin–orbit coupling has inverted the bands.", "r²SCAN+rVV10 can choose the wrong magnetic order, or give one to a crystal that really has none."], "caution": "The crystal's structure or ground state is in some doubt; see the notes after the results.", "structure": {"cell": {"a": 6.831}, "sites": [["Ce", "4a", 0, 0, 0], ["Pt", "4c", 0.25, 0.25, 0.25], ["Bi", "4b", 0.5, 0.5, 0.5]], "relaxed_in": "r²SCAN+rVV10", "starting_structure": "a calculated one from the Materials Project"}, "values": {"mean_charges_e": {"Ce": 1.54, "Pt": -1.29, "Bi": -0.25}, "mean_basin_volumes_Å3": {"Ce": 21.6, "Pt": 26.6, "Bi": 31.5}}, "ground_state": {"method": "r²SCAN+rVV10", "program": "our DFT code", "energy_above_hull_meV_per_atom": 0, "magnetic_order": "antiferromagnetic"}, "notes_on_the_results": {"notes": ["The remaining notes are on the crystal's structure and ground state.", "In our tests on intermetallic compounds and pnictides of trivalent Ce, HSE06 closed so narrow a gap in about half, and widened it in most others. So the gap in r²SCAN+rVV10 can be too wide as well as too narrow, and the crystal may be a metal."]}, "run_times": {"this_property": ["Our DFT code, r²SCAN+rVV10 single point with Bader charges (6 atoms, 1,372 k-points, spin-polarised): 57 s on 16 vCPUs (AMD EPYC)."]}}